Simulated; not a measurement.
{"formula": "Ag2Ru2O7", "space_group": "C2/m", "property": "electric field gradients and quadrupole couplings", "method": {"name": "r²SCAN", "program": "dft", "known_error": "In our tests on 74 crystals, none a known magnet or with a U, 83 quadrupole couplings lay typically 10% from the measured ones, but small ones can be far off, and in four salts with nearly degenerate d orbitals Fe's Mössbauer splittings were mostly 1.6 to 3 times too large."}, "notes": ["The gradients are for atoms at rest. Vzz is the tensor's principal value of largest size. A coupling is the size of eQVzz/h, for the isotope's tabulated quadrupole moment Q (Stone, IAEA, INDC(NDS)-0833, 2021). A site's number counts its element's sites in the structure's order.", "The gradients are those of the magnetic state, whose order, uneven filling of the orbitals or slight distortion can give a site a gradient or an asymmetry that the structure's symmetry forbids. Where it makes a site's atoms differ, the largest is given. An NQR line leaves out the hyperfine field of that order, which would split it.", "The remaining notes are on the crystal's structure and ground state.", "r²SCAN can choose the wrong magnetic order, or give one to a crystal that really has none."], "caution": "The crystal's structure or ground state is in some doubt; see the notes after the results.", "values": {"sites": {"Ag": {"Vzz_1e21_V_per_m2": -2.77, "asymmetry": 0.32}, "Ru": {"Vzz_1e21_V_per_m2": -10.5, "asymmetry": 0.2, "isotope": "101Ru", "quadrupole_coupling_size_MHz": 116, "highest_NQR_line_MHz": 34.7}, "O1": {"Vzz_1e21_V_per_m2": 8.43, "asymmetry": 0.6, "Vzz_axis": "towards a neighbouring Ru", "isotope": "17O", "quadrupole_coupling_size_MHz": 5.22, "highest_NQR_line_MHz": 1.47}, "O2": {"Vzz_1e21_V_per_m2": 7.58, "asymmetry": 0.41, "Vzz_axis": "towards a neighbouring Ru", "isotope": "17O", "quadrupole_coupling_size_MHz": 4.69, "highest_NQR_line_MHz": 1.36}, "O3": {"Vzz_1e21_V_per_m2": 8.6, "asymmetry": 0.14, "Vzz_axis": "towards a neighbouring Ru", "isotope": "17O", "quadrupole_coupling_size_MHz": 5.32, "highest_NQR_line_MHz": 1.59}}}, "structure": {"cell": {"a": 6.342, "b": 9.671, "c": 5.59, "beta": 99.81}, "sites": [["Ag", "4g", 0, 0.3124, 0], ["Ru", "4i", 0.2581, 0, 0.3872], ["O", "2c", 0, 0, 0.5], ["O", "4i", 0.4268, 0, 0.6894], ["O", "8j", 0.2261, 0.1532, 0.2147]], "relaxed_in": "r²SCAN", "starting_structure": "a calculated one from the Alexandria database"}, "ground_state": {"method": "r²SCAN", "program": "dft", "energy_above_hull_meV_per_atom": 40, "magnetic_order": "antiferromagnetic"}, "notes_on_the_results": {"notes": ["By Löwdin's projections, O1's p orbital along the axis of Vzz holds 1.47 electrons, and the two across it 1.67 each on average; O2's p orbital along the axis of Vzz holds 1.48 electrons, and the two across it 1.69 each on average; O3's p orbital along the axis of Vzz holds 1.44 electrons, and the two across it 1.68 each on average. These counts move charge from anions to cations, so they compare only between sites with like neighbours, and to about 0.03 electron. In our tests such counts followed large changes of a gradient, but not always those of about 10%.", "The remaining notes are on the crystal's structure and ground state.", "The crystal lies 40 meV per atom above another structure of this formula, one built by analogy with a form of Ag₂Ir₂O₇, in space group Fd-3m.", "Without a U, the gap in r²SCAN of a compound with moments on an open d shell can be several times too narrow.", "The ground state leaves out spin–orbit coupling, which is strong on Ru, and can change or remove the moments, and with them the order and any gap."]}, "run_times": {"this_property": ["r²SCAN single point with electric field gradients (22 atoms, 120 k-points, spin-polarised): 26 s on 16 vCPUs (AMD EPYC).", "r²SCAN single point (22 atoms, 120 k-points, spin-polarised): 32 s on 16 vCPUs (AMD EPYC).", "Together these used 15 vCPU-minutes."]}}